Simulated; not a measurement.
{"formula": "GdCuGe", "space_group": "P6_3/mmc", "property": "magnetic ground state among collinear orders", "method": {"name": "r²SCAN", "program": "dft", "known_error": "On compounds whose moments are Gd's in our tests, it told rightly whether a magnet has a net moment or is an antiferromagnet in 74 of 88, and gave a net moment to 14 of the 68 antiferromagnets. Its competing phases and elements may have used one too. Put on one zero, their energies agreed within 0.13 meV per atom in nine of ten, but about one magnetic run in fifty ended in another state."}, "notes": ["The moments are spins alone, and a site's is that within a sphere whose radius is about 0.4 of its atom's shortest bond.", "r²SCAN can choose the wrong magnetic order in a metal."], "caution": "Some of these results are doubtful; see the notes after them.", "values": {"magnetic_order": "antiferromagnetic", "kind_of_order_is_decided_in_this_method": false, "net_moment_μB_per_formula_unit": 0.0, "site_moments_μB": {"Gd": [7.09, -7.09], "Ge": [0.04, -0.04, 0.0]}, "list_of_orders": [{"order": "the ground state's order (spins opposed in half of the Gd–Gd pairs at 3.83 Å, none at 4.20 Å and none at 7.28 Å)", "energy_meV_per_magnetic_atom": -0.1}, {"order": "parallel spins", "energy_meV_per_magnetic_atom": 0}, {"order": "spins opposed in none of the Gd–Gd pairs at 3.83 Å, 2/3 at 4.20 Å and 2/3 at 7.28 Å", "energy_meV_per_magnetic_atom": 1.4}, {"order": "spins opposed in none of the Gd–Gd pairs at 3.83 Å, 2/3 at 4.20 Å and 1/3 at 7.28 Å", "energy_meV_per_magnetic_atom": 1.7}, {"order": "spins opposed in all of the Gd–Gd pairs at 3.83 Å, 2/3 at 4.20 Å and 2/3 at 7.28 Å", "energy_meV_per_magnetic_atom": 3.0}]}, "structure": {"cell": {"a": 4.205, "c": 7.67}, "sites": [["Gd", "2a", 0, 0, 0], ["Cu", "2c", "1/3", "2/3", 0.25], ["Ge", "2d", "1/3", "2/3", 0.75]], "relaxed_in": "r²SCAN", "starting_structure": "a calculated one from the Open Quantum Materials Database"}, "ground_state": {"method": "r²SCAN", "program": "dft", "energy_above_hull_meV_per_atom": 0}, "notes_on_the_results": {"notes": ["By their coarse meshes of k-points, the list's energies can be several meV off.", "The magnetic order is undecided, since the lowest states are too close to rank with confidence. One of them has a net moment of 7.1 μB per formula unit, and the values are for another. Spins are opposed in half of the Gd–Gd pairs at 3.83 Å and in none at 4.20 Å. The spins form (001) layers 3.8 Å apart, two up and two down.", "This is the lowest state found from seven collinear starts. The list's distances and energies, per Gd, are from rougher runs with fewer k-points, on the structure relaxed from parallel spins. With the full k-points, and relaxed only where that promised a gain, this state lies 0.3 meV per Gd below parallel spins. Relaxing this order promised next to no gain, so its structure is the one to which the parallel start relaxed. The list leaves out further states, from +2.8 up."]}}